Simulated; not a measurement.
{"formula": "LaYTe3", "space_group": "Cmcm", "property": "surface energy and band edges", "of": {"face": "(0 1 1)", "termination": "Te, with Te at 0.38 Å and Te at 1.07 Å beneath it as cut"}, "method": {"name": "r²SCAN+rVV10 on a slab, with HSE06 for the band edges that are marked so", "program": "dft", "known_error": "In our tests on ten faces, ionisation energies were on average 0.4 eV off in HSE06 and 0.8 in r²SCAN, and up to 1.1 and 1.7 too low (MgO), and seven faces' affinities 0.3 and 0.4 eV off on average, and up to 0.9 and 1.2; the surface energy is untested."}, "notes": ["The cut breaks 7.7 La–Te (3.34 to 3.70 Å) and 2.6 Y–Te (2.98 Å) bonds per nm², for the two new faces together.", "The slab is bare and stoichiometric. A learned potential (PET-OMat) chose its cut and starting positions, from which r²SCAN+rVV10 relaxed it, with its middle held. A reconstruction may have been missed.", "The remaining notes are on the crystal's structure and ground state.", "With spin–orbit coupling a gap in r²SCAN+rVV10 is usually too narrow, so it needn't be nearer the real one than the gap without."], "caution": "Some of these results are doubtful; see the notes after them.", "structure": {"cell": {"a": 4.362, "b": 14.216, "c": 10.85}, "sites": [["La", "4c", 0, 0.25, 0.25], ["Y", "4a", 0, 0, 0], ["Te", "4c", 0, 0.9134, 0.25], ["Te", "8f", 0, 0.3549, 0.562]], "relaxed_in": "r²SCAN+rVV10", "starting_structure": "a calculated one from the Alexandria database", "slab": {"atoms": 50, "thickness_A": 21.6, "surface_cell": {"a": 4.36, "b": 17.88, "gamma": 90.0}}}, "values": {"surface_energy_J_per_m2": 0.54, "ionisation_energy_eV": 5.4, "electron_affinity_eV": 5.1, "ionisation_energy_hse06_eV": 5.57, "electron_affinity_hse06_eV": 5.0, "gap_at_face_eV": 0.31, "tensile_surface_stress_averaged_over_directions_N_per_m": 1.5, "outer_atoms_move_out_from_slab_middle_A": {"Te": -0.09}}, "ground_state": {"method": "r²SCAN+rVV10", "program": "dft", "energy_above_hull_meV_per_atom": 5, "magnetic_order": "none"}, "notes_on_the_results": {"notes": ["The surface stress isn't converged with thickness: a thinner slab gives 1.0 N/m.", "The values leave out spin–orbit coupling, which takes the crystal's gap from 0.31 to 0.14 eV, and can move both band edges.", "The remaining notes are on the crystal's structure and ground state.", "In r²SCAN+rVV10, a gap as narrow as this crystal's is often half the real one, or less."]}, "run_times": {"this_property": ["The learned potential PET-OMat, first guess at the structure, which DFT may not use (10 atoms): 7 s on 4 vCPUs (Intel Xeon).", "The learned potential PET-OMat, screening and relaxations of candidate slabs, 3 runs (at most 128 atoms): from 50 s (1 face) to 7.5 min (13 faces) on 16 vCPUs (AMD EPYC), summing to 9.9 min.", "r²SCAN+rVV10 relaxation in a fixed cell, 6 runs (cell with vacuum): from 38 s (20 atoms, 12 k-points, 6 steps) to 2.1 min (80 atoms, 6 k-points, 6 steps) on 16 vCPUs, summing to 8.0 min.", "r²SCAN+rVV10 single point, 8 runs: from 15 s (20 atoms, 72 k-points) to 2.0 min (80 atoms, 12 k-points, cell with vacuum) on 16 vCPUs (AMD EPYC), summing to 6.3 min.", "r²SCAN+rVV10 single point, 4 runs: from 37 s (10 atoms, 112 k-points) to 71 s (20 atoms, 14 k-points, cell with vacuum) on 4 vCPUs, summing to 3.3 min.", "r²SCAN+rVV10 single point with band energies, 3 runs (cell with vacuum): from 1.7 min (50 atoms, 14 k-points, bands at 21 k-points) to 5.2 min (80 atoms, 12 k-points, bands at 17 k-points) on 16 vCPUs (AMD EPYC), summing to 8.7 min.", "r²SCAN+rVV10 single point with band energies, 2 runs (10 atoms, bands at 1 k-point): 12 s (48 k-points) and 12 s (81 k-points) on 4 vCPUs (AMD EPYC).", "HSE06 single point with band energies (10 atoms, 48 k-points, bands at 1 k-point): 31 s on 16 vCPUs (AMD EPYC).", "HSE06 single point, 3 runs (cell with vacuum): from 86 s (20 atoms, 8 k-points) to 3.5 min (60 atoms, 4 k-points) on 16 vCPUs (AMD EPYC), summing to 6.3 min.", "Together these used 11 vCPU-hours.", "These runs were for 3 cuts of its faces together."]}}